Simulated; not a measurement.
{"property": "formation energy and charge levels of a defect in a 2D semiconductor or insulator", "host": "monolayer MoS₂ (2H)", "formula": "MoS2", "defect": "an adatom of Cu", "symbol": "Cu_ad", "series": ["Adatoms on monolayer MoS₂, with what is put in changing", "Monolayers with Cu as an adatom, with the host changing", "Cu_ad in monolayer MoS₂, with the biaxial strain changing"], "method": "Plane-wave PAW DFT in our DFT code, on a free-standing monolayer that repeats only in its plane, with no symmetry and no vibrations. r²SCAN+rVV10 made 76 rough relaxations in a cell of 48 sites at one k-point, from different sites, remade bonds, random moves and net spins, and from the lowest neutral shapes among 120 relaxations in the learned potential PET-MAD and in another. r²SCAN+rVV10 relaxed the lowest few at each charge in the main cell of 108 sites at Γ, and HSE06, which has no dispersion here, relaxed the lowest few of those, and each charge's shape at the next. r²SCAN+rVV10 also tried HSE06's lowest. rev-vdW-DF2 relaxed only r²SCAN+rVV10's lowest, or failing that HSE06's. Each of these three functionals has its own lattice, which is held. Forces were brought under 0.025 eV/Å. The charges from −2 to +2 were tried. The screened hybrid is a single point on HSE06's structure. It is r²SCAN with a share of exact exchange that follows the sheet's calculated screening, from 6% at short range to 100% at long range. Spin–orbit coupling is only in the values that name it, which are single points with any moment along the normal. Each listed charge's lowest state in the main cell was tested by our DFT code's search for lower electronic states. A charged cell is corrected to a lone defect by our own form of the dielectric-slab correction (after Komsa and others, Phys. Rev. X 4, 031044), with r²SCAN+rVV10's static polarisabilities and the far atoms' potentials.", "lab_check_and_known_error": "This kind missed its lab check for levels, sites and ionisation energies, and passed it for the type of doping. The levels were measured by tunnelling in Mo and W dichalcogenides on substrates, while these sheets are free, and are themselves uncertain by 0.1 to 0.35 eV. With spin–orbit shifts added, HSE06's one-electron levels missed 21 measured depths by 0.30 eV on average (14% of the gap, against a mark of 10%), mostly by being shallower, and ordered 87% of clearly different pairs rightly. Its charge transition levels missed 12 by 0.29 eV (15%), the screened hybrid's by 0.27 (14%), and both ordered only 55% rightly. HSE06 had the measured type of doping in 24 of 26 cases, and the site, shape or spin in 10 of 14, some of them measured on thicker crystals, and two hosts' ionisation energies missed by 3% on average. Before doubtful measurements were set aside those were 25 of 29, 10 of 15 and, for three hosts, 6%. No formation energy was checked against a measurement. In r²SCAN+rVV10, and mostly in Mo and W dichalcogenides, a cell about twice as large moved formation energies and levels by 0.02 eV on average (under 1% of the mean energy or gap), though a shallow carrier's can move by 0.2. In that functional VASP repeated 49 formation energies to 0.02 eV on average (0.7% of their mean size), and 99 levels to under 0.01 eV (0.3% of the gap). In 59 cases from across this kind, a search with three times the starts found an HSE06 state that was over 0.1 eV lower (4% of a typical gap) at 10 of 195 charges, by up to 0.85 eV, though at none in a Mo or W dichalcogenide.", "definitions": "A defect counts as named while its guests stay near their sites and no other atom leaves its own by most of a bond. Other defects of the same atoms, such as swaps, weren't searched in full. Charge transition levels are thermodynamic, between the lowest shapes and spins found at each charge, and include the weakly screened energy of charging a sheet in vacuum. Of the band gaps, only the screened hybrid's and G₀W₀'s have that energy too, so a level just beyond another method's edge (a negative depth) can be inside a free sheet's gap. The screened hybrid's depths can be a few tenths of an eV too large, as its gap is mostly wider than G₀W₀'s and lacks spin–orbit coupling. A substrate or a dielectric would narrow the gap, and make donors and acceptors shallower. A carrier spreads over the cell if its mean weight on the outer half of the atoms is over 60% of that on all. A charge that is only such a carrier isn't counted, and a method that doesn't hold a charge has no value for its levels. A defect that is positive at mid-gap acts as a donor, and one that is negative as an acceptor, while a neutral one may still be a deep trap. There two charges are given where a level lies within 0.1 eV, and a neutral defect's spread carrier counts as given up. The screening length is 2π times the in-plane polarisability. One-electron levels are Kohn–Sham eigenvalues above that method's valence band, aligned by the far atoms with no charge correction. They're among the ten bands on either side of the last filled one, less those that spread over the cell. Without spin or spin–orbit coupling each holds two electrons. HSE06's solid reservoirs have r²SCAN+rVV10's cells, which are scaled to its own minimum unless they hold layers, chains or molecules. In a limit that is rich in one of the host's elements, the monolayer sets the other's, and no further compound is considered. A method in which the monolayer is unstable against its elements has no such limits. Heights count from the bent sheet, and nearest atoms are in Å from the defect's middle, with z along the normal. Moments are Hirshfeld's. A small v is a vacancy.", "notes": ["At the charge +2, r²SCAN+rVV10 didn't hold a further hole at the defect.", "At the charge -2, r²SCAN+rVV10 didn't hold a further electron at the defect."], "host_values": {"lattice_constants_Å": {"HSE06": [3.15], "r²SCAN+rVV10": [3.172], "rev-vdW-DF2": [3.17]}, "bonds_in_HSE06_Å": {"Mo–S": [2.39]}, "band_gap_eV": {"HSE06": 2.22, "screened hybrid": 2.75, "r²SCAN+rVV10": 1.77, "rev-vdW-DF2": 1.73, "r²SCAN+rVV10 with spin–orbit coupling": 1.73, "G₀W₀ from r²SCAN, on HSE06's structure": 2.49}, "valence_band_from_the_vacuum_eV": {"HSE06": -6.38, "screened hybrid": -6.66, "r²SCAN+rVV10": -6.16, "rev-vdW-DF2": -6.16, "r²SCAN+rVV10 with spin–orbit coupling": -6.12}, "static_screening_length_in_r²SCAN+rVV10_Å": 42.2, "formation_energy_eV_per_formula_unit": {"HSE06": -2.92, "r²SCAN+rVV10": -2.78, "rev-vdW-DF2": -2.68}}, "formation_energy_when_neutral_eV": {"from fcc Cu": {"HSE06": 2.12, "r²SCAN+rVV10": 2.34, "rev-vdW-DF2": 2.19}}, "energy_released_as_the_free_neutral_atom_joins_the_sheet_eV": {"HSE06": 0.96, "r²SCAN+rVV10": 1.79, "rev-vdW-DF2": 1.41}, "charge_with_the_Fermi_level_at_mid_gap": {"HSE06": "+1", "screened hybrid": "+1", "r²SCAN+rVV10": "+1", "rev-vdW-DF2": "+1"}, "charges_stable_within_the_gap": {"HSE06": [1, 0], "screened hybrid": [1, 0]}, "charge_transition_levels": [{"transition": "(+1/0)", "from_the_vacuum_eV": {"HSE06": -4.8, "screened hybrid": -4.88, "r²SCAN+rVV10": -4.95, "rev-vdW-DF2": -5.1, "r²SCAN+rVV10 with spin–orbit coupling": -4.95}, "above_the_valence_band_eV": {"HSE06": 1.57, "screened hybrid": 1.78, "r²SCAN+rVV10": 1.21, "rev-vdW-DF2": 1.06, "r²SCAN+rVV10 with spin–orbit coupling": 1.18}, "below_the_conduction_band_eV": {"HSE06": 0.65, "screened hybrid": 0.98, "r²SCAN+rVV10": 0.55, "rev-vdW-DF2": 0.67, "r²SCAN+rVV10 with spin–orbit coupling": 0.55}}, {"transition": "(0/-1)", "caution": "Some of these results are doubtful; see the notes after them.", "from_the_vacuum_eV": {"HSE06": -3.75, "screened hybrid": -3.79, "r²SCAN+rVV10": -3.97, "rev-vdW-DF2": -4.13, "r²SCAN+rVV10 with spin–orbit coupling": -3.97}, "above_the_valence_band_eV": {"HSE06": 2.63, "screened hybrid": 2.87, "r²SCAN+rVV10": 2.19, "rev-vdW-DF2": 2.03, "r²SCAN+rVV10 with spin–orbit coupling": 2.15}, "below_the_conduction_band_eV": {"HSE06": -0.41, "screened hybrid": -0.12, "r²SCAN+rVV10": -0.42, "rev-vdW-DF2": -0.3, "r²SCAN+rVV10 with spin–orbit coupling": -0.42}, "notes_on_the_results": {"caution": ["The defect overlaps its images, so this value depends on the cell's size. In r²SCAN+rVV10 it moves by +0.17 eV from Γ to the zone's boundary. At the charge -1 the carrier is lower when spread over the cell in HSE06 and r²SCAN+rVV10, where a higher state that holds it is counted."]}}], "agreement_of_the_methods": "HSE06, r²SCAN+rVV10 and rev-vdW-DF2 agree on the sign of the formation energy from the elements, and span 0.22 eV, or 9% of the largest. HSE06, screened hybrid, r²SCAN+rVV10 and rev-vdW-DF2 agree on its charge at mid-gap. From the vacuum, the 4 functionals' (+1/0) levels span 0.30 eV, or 14% of HSE06's gap. From the vacuum, the 4 functionals' (0/-1) levels span 0.38 eV, or 17% of HSE06's gap.", "states": [{"charge": 1, "method": "HSE06", "net_spin_μB": 0, "structure": "One Cu lies 1.26 Å beyond the sheet's outer plane of atoms, in line with a site of Mo along the normal, with 3 S at 2.26 Å and 1 Mo at 2.79 Å.", "Bader_charges_e": ["Cu +0.60"], "one_electron_levels_in_the_gap_eV": {"HSE06": ["2.10: empty, 62% on Mo, 25% on S, 13% on Cu", "2.21: empty, 63% on Mo, 27% on S, 11% on Cu"], "r²SCAN+rVV10 with spin–orbit coupling": ["1.56 (×2): empty"]}, "charge_correction_eV": 0.86, "nearest_atoms": ["Cu 0.00 0.00 2.85", "S 1.64 -0.94 1.60", "S -1.64 -0.94 1.60", "S 0.00 1.89 1.60", "Mo 0.00 0.00 0.06"]}, {"charge": 0, "method": "HSE06", "net_spin_μB": 1, "structure": "One Cu lies 1.30 Å beyond the sheet's outer plane of atoms, in line with a site of Mo along the normal, with 3 S at 2.27 Å and 1 Mo at 2.85 Å.", "largest_moments_μB": ["Mo 0.42", "Cu 0.16"], "Bader_charges_e": ["Cu +0.48"], "one_electron_levels_in_the_gap_eV": {"HSE06": ["1.75: up, filled, 57% on Mo, 28% on S, 15% on Cu"], "r²SCAN+rVV10 with spin–orbit coupling": ["1.53: filled"]}, "nearest_atoms": ["Cu 0.00 0.00 2.88", "S 0.00 1.88 1.60", "S 1.62 -0.94 1.60", "S -1.62 -0.94 1.60", "Mo 0.00 0.00 0.04"], "next_states_found": [{"higher_by_eV": {"HSE06": 0.16}, "net_spin_μB": 1, "structure": "One Cu lies 1.56 Å beyond the sheet's outer plane of atoms, in a hollow, with 3 S at 2.37 Å."}]}, {"charge": -1, "method": "HSE06", "net_spin_μB": 0, "structure": "One Cu lies 1.38 Å beyond the sheet's outer plane of atoms, in line with a site of Mo along the normal, with 3 S at 2.29 Å and 1 Mo at 2.94 Å.", "one_electron_levels_in_the_gap_eV": {"HSE06": ["2.06: filled, 58% on Mo, 28% on S, 15% on Cu"], "r²SCAN+rVV10 with spin–orbit coupling": ["1.70 (×2): filled"]}, "charge_correction_eV": 0.71, "nearest_atoms": ["Cu 0.00 0.00 2.96", "S 1.60 -0.92 1.61", "S -1.60 -0.92 1.61", "S 0.00 1.85 1.61", "Mo 0.00 0.00 0.02"], "next_states_found": [{"higher_by_eV": {"HSE06": 0.02}, "net_spin_μB": 0, "structure": "One Cu lies 1.63 Å beyond the sheet's outer plane of atoms, in a hollow, with 3 S at 2.39 Å."}]}], "lowest_neutral_shapes_of_the_search": [{"method": "r²SCAN+rVV10, roughly, in the small cell", "above_the_lowest_eV": 0.0, "net_spin_μB": 1, "structure": "One Cu lies 1.23 Å beyond the sheet's outer plane of atoms, in line with a site of Mo along the normal, with 3 S at 2.23 Å and 1 Mo at 2.78 Å."}, {"method": "r²SCAN+rVV10, roughly, in the small cell", "above_the_lowest_eV": 0.18, "net_spin_μB": 1, "structure": "One Cu lies 1.34 Å beyond the sheet's outer plane of atoms, in a hollow, with 3 S at 2.26 Å and 3 Mo at 3.41 Å."}], "run_times": ["r²SCAN+rVV10 single point in our DFT code (48 atoms): 16 s on 4 vCPUs (AMD EPYC).", "r²SCAN+rVV10 rough relaxations of the search, up to eight in turn, in our DFT code, 15 runs (49 atoms): 162 to 3,487 s each on 4 vCPUs (AMD EPYC, Intel Xeon).", "relaxations with a learned potential, and not DFT (49 atoms): 7 s on one shared H100.", "relaxations with the learned potential PET-MAD, and not DFT (49 atoms): 94 s on 16 vCPUs (AMD EPYC).", "r²SCAN+rVV10 single point in our DFT code, 5 runs (108 to 109 atoms): 25 to 102 s each on 16 vCPUs (AMD EPYC).", "r²SCAN+rVV10 relaxation in our DFT code, 10 runs (109 atoms): 40 to 362 s each on 16 vCPUs (AMD EPYC, Intel Xeon).", "HSE06 single point in our DFT code (108 atoms): 13 s on one H200.", "HSE06 relaxation in our DFT code, 7 runs (109 atoms): 92 to 317 s each on 16 vCPUs (AMD EPYC, Intel Xeon).", "HSE06 search for a lower electronic state in our DFT code (109 atoms): 1,470 s on 16 vCPUs (AMD EPYC).", "r²SCAN+rVV10 search for a lower electronic state in our DFT code, 4 runs (109 atoms): 223 to 1,182 s each on 16 vCPUs (AMD EPYC).", "screened hybrid single point in our DFT code (108 atoms): 22 s on one H200.", "screened hybrid single point with a search for a lower electronic state in our DFT code, 3 runs (109 atoms): 33 to 79 s each on one H200.", "rev-vdW-DF2 single point in our DFT code (108 atoms): 21 s on 16 vCPUs (AMD EPYC).", "rev-vdW-DF2 relaxation with a search for a lower electronic state in our DFT code, 3 runs (109 atoms): 79 to 211 s each on 16 vCPUs (AMD EPYC).", "r²SCAN+rVV10 spin–orbit single point in our DFT code (108 atoms): 10 s on one H200.", "r²SCAN+rVV10 spin–orbit single point with a search for a lower electronic state in our DFT code, 3 runs (109 atoms): 19 to 25 s each on one H200.", "HSE06 search for a lower electronic state in our DFT code, 2 runs (109 atoms): 30 to 129 s each on one H200.", "HSE06 search for a lower electronic state in our DFT code (109 atoms): 48 s on one H100."]}